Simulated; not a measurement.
{"formula": "HgPu2O2", "space_group": "I4/mmm", "property": "band gap", "method": {"name": "HSE06, without phonons or spin–orbit coupling", "program": "dft", "known_error": "In our tests HSE06 left no gap in two magnets that are measured to have one of about 1 eV or more."}, "notes": ["The calculation keeps the crystal's symmetry, so it could miss a gap that needs orbitals or charges to order, or atoms to pair.", "The remaining notes are on the crystal's structure and ground state.", "A partly filled 5f shell has several states in r²SCAN, and a calculation can end in one that is up to 0.1 eV per atom above the lowest, with another gap and another ranking of the magnetic orders. In our tests, r²SCAN's volumes for metals with moments on plutonium ran from 6% too small to 10% too large.", "The ground state's moments on plutonium are the spins alone, without the orbital moments that spin–orbit coupling brings. The real moments on plutonium, and their order, may be quite different, and in many such metals they vanish.", "DFT can miss strong correlation in the 5f bands of plutonium, so the real states at the Fermi level may be quite different.", "Without a U, r²SCAN can turn an insulating oxide or halide with moments into a metal.", "r²SCAN can give a metal moments that are too large, or that the real one lacks, and can choose the wrong order."], "caution": "The crystal's structure or ground state is in some doubt; see the notes after the results.", "structure": {"cell": {"a": 4.005, "c": 12.431}, "sites": [["Hg", "2a", 0, 0, 0], ["Pu", "4e", 0, 0, 0.3448], ["O", "4d", 0, 0.5, 0.25]], "relaxed_in": "r²SCAN", "starting_structure": "a guess, made by putting other elements into another crystal's structure, and relaxing or resizing it with learned potentials"}, "values": {"band_gap_eV": 0.0}, "ground_state": {"method": "r²SCAN", "program": "dft", "energy_above_hull_meV_per_atom": 5, "band_gap_eV": 0.0, "band_gap_with_spin_orbit_eV": 0.0, "magnetic_order": "antiferromagnetic"}, "notes_on_the_results": {"notes": ["The remaining notes are on the crystal's structure and ground state.", "In its magnetic order, a distortion strains the crystal by up to 0.4%, which is averaged out in the structure that is given."]}, "run_times": {"this_property": ["HSE06 single point with band energies, 2 runs (10 atoms, 80 k-points, bands at 9 k-points, spin-polarised): 12 to 49 min each on 16 vCPUs (Intel Xeon).", "PBEsol+U single point, 3 runs (10 atoms, 16 k-points, spin-polarised): 19 to 54 s each on 4 vCPUs, summing to 97 s.", "PBEsol+U search for the lowest filling of the orbitals (10 atoms, 16 k-points, spin-polarised, light settings): 3.5 min on 4 vCPUs (Intel Xeon).", "Together these used 17 vCPU-hours."]}}